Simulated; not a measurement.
{"formula": "CaNi3P2", "space_group": "C2/m", "property": "orbital make-up of the electronic states", "method": {"name": "r²SCAN, with Löwdin's projections of the states", "program": "our DFT code", "known_error": "In our tests on 61 crystals, our DFT code and VASP agreed within 0.05 eV on a centre and 1 point on a share nine times in ten, but another choice of orbitals often changes a share by 10 to 60% of itself, and typically moves a centre by 0.1 eV, or by 0.3 for an early metal's d and 0.7 for a metal's p."}, "notes": ["Our DFT code projects the states on free atoms' orbitals, made orthogonal by Löwdin's method, and our own script averages over energy, so counts and shares are approximate.", "A shell's centre is the mean energy of the middle 80% of its filled states, over all its element's atoms, and its marks are the means around their 10% and 90% points. Its count includes its share of the bonds, so a formally empty shell has one too.", "Energies are from the Fermi level, and states are counted down to −12 eV, or −17 for P 3p. A shell may have gaps between its marks, so its centre is a mean and needn't be a level. Weight in a distant band can pull a mark far out, and the centre too.", "Densities of states are of both spins, and are converged to about 5%, except beside narrow peaks and in dips. Those at the Fermi level are averaged over about 0.1 eV, so beside a steep edge they take in its tail.", "The rest of the states lies in shells that aren't named, such as most elements' outer s, or in no orbital, as between the atoms. Most metals' empty p shells aren't projected on, so their neighbours' counts and shares take in part of that weight.", "The empty d shell of Ca is projected on for the shares, and not for the counts.", "The d shell of Ca is wide enough to take in part of the neighbours' states, so its weight at the Fermi level can be too high."], "structure": {"cell": {"a": 14.142, "b": 3.69, "c": 6.883, "beta": 113.75}, "sites": [["Ca", "4i", 0.1557, 0, 0.0659], ["Ni", "4i", 0.0434, 0, 0.3631], ["Ni", "4i", 0.3177, 0, 0.5662], ["Ni", "4i", 0.4081, 0, 0.3295], ["P", "4i", 0.1847, 0, 0.663], ["P", "4i", 0.4807, 0, 0.8217]], "relaxed_in": "r²SCAN", "starting_structure": "a calculated one from the Alexandria database"}, "values": {"filled_shells": {"Ni 3d": {"electrons_per_atom": 8.9, "centre_eV": -2.34, "lower_mark_eV": -4.5, "upper_mark_eV": -0.9}, "P 3p": {"electrons_per_atom": 4.0, "centre_eV": -4.88, "lower_mark_eV": -7.1, "upper_mark_eV": -1.4}}, "states_at_the_fermi_level_per_eV_per_atom": 0.52, "mean_states_per_eV_per_atom_in_ranges_from_the_fermi_level": {"−1.5 to 0 eV": 0.77, "−0.3 to 0 eV": 0.45, "0 to 0.3 eV": 0.64, "0 to 1.5 eV": 0.36}, "shares_at_the_fermi_level_percent": {"Ni 3d": 61, "P 3p": 22, "Ca 3d": 9, "the rest": 8}, "states_at_the_fermi_level_per_eV_per_atom_of_its_element": {"Ca 3d": 0.27, "Ni 3d": 0.63, "P 3p": 0.35}}, "ground_state": {"method": "r²SCAN", "program": "our DFT code", "energy_above_hull_meV_per_atom": 36, "magnetic_order": "none"}, "notes_on_the_results": {"notes": ["Within 1.5 eV of the Fermi level the density of states, per eV and atom and averaged over about 0.1 eV, is highest (1.80) at the lower end of that range. Within 1.5 eV of the Fermi level it is lowest (0.20) at the upper end of that range.", "The remaining notes are on the crystal's structure and ground state.", "Another structure of this formula, one from Alexandria in space group C2/m too but with its atoms arranged differently, lies 26 meV per atom below the crystal."]}, "run_times": {"this_property": ["Our DFT code, r²SCAN single point with density of states, 2 runs (12 atoms, 600 k-points, 3,971-point k-mesh for the density of states): 64 to 66 s each on 16 vCPUs (AMD EPYC).", "Of these, the runs added for the analysis of the shells (methods run: r²SCAN) used 18 vCPU-minutes.", "Of these, the runs added for the analysis of the Fermi level (methods run: r²SCAN) used 17 vCPU-minutes.", "A calculation may also rest on runs that weren't added for it."]}}